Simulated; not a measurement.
{"material": "amorphous Ga₀.₆Al₀.₄O₁.₅ on monolayer MoTe₂", "family": "amorphous insulators on monolayer channels", "design": {"channel": "MoTe2", "host": "Ga", "guest": "Al", "share": 0.4, "nitrogen": 0}, "what": "one cell of amorphous Ga₀.₆Al₀.₄O₁.₅", "formula": "Al20Ga30O75", "method": "Quenched from the melt with the learned potential PET-MAD, which also gave the vibrations, and relaxed with its cell in r²SCAN (our DFT code). The gap with vibrations is from one snapshot, so its difference from the gap at rest is noisy. A gap is at Γ. It passes over one filled level for every 20 anions, and up to as many empty ones that are spread over fewer than ten atoms. The optical permittivity is from r²SCAN in VASP.", "check_against_measurements": {"summary": "This method failed its check, against 20 barriers for holes by photoemission on MoS₂ and WS₂ of one or more layers. A change of insulator was 1.31 eV off (root mean square), where 0.5 was allowed and predicting no change gives 1.28. The values were 1.0 eV off, and the worst, one each of TiO₂ and ZnO, 2.5 eV. Three changes of channel on silica were 0.95 eV off, against 0.57. Six conduction edges by internal photoemission were from 0.4 eV too low to 1.4 eV too high. These figures are from before hydrogen was tethered to the anions in the melt. The channel's gap, which the barrier for electrons subtracts, is unchecked, as are the density, the permittivity and the bonds.", "properties": {}}, "caveats": ["By our own rule, a cell is partly crystallised if its cations' strongest Bragg peak is over half a perfect crystal's. Glassy ones have 0.15 to 0.4 of it, and some lie between.", "The hybrid's gaps of these glasses can miss those of real films by about 2 eV either way. Silica's is 9.9 eV against a measured 8.9 (Afanas'ev and Stesmans, 2000)."], "quench_ps": 14.7, "partly_crystallised": false, "density_g_cm3": 4.282, "optical_permittivity_zz": 3.125, "gap_ev": {"r2scan": 3.093, "hse06": 4.254, "dielectric_dependent_pbe0": 5.708, "dielectric_dependent_pbe0_with_vibrations": 5.411}, "cations": {"Al": {"anions_around": 4.55, "median_bond_angstrom": 1.805}, "Ga": {"anions_around": 4.3, "median_bond_angstrom": 1.876}}, "largest_force_left_ev_angstrom": 0.045, "structure_from_learned_potential": {"lattice_angstrom": [[11.381, 0.0, 0.0], [0.0, 11.381, 0.0], [0.0, 0.0, 11.381]], "sites_fractional": [["O", 0.8979, 0.5694, 0.025], ["O", 0.5636, 0.4298, 0.8142], ["O", 0.0964, 0.403, 0.9792], ["O", 0.7159, 0.138, 0.8694], ["Al", 0.4248, 0.5841, 0.992], ["O", 0.678, 0.5267, 0.1492], ["Al", 0.484, 0.3315, 0.9048], ["O", 0.7384, 0.6426, 0.4069], ["Al", 0.7801, 0.2245, 0.9828], ["O", 0.7103, 0.7846, 0.0573], ["O", 0.9235, 0.8236, 0.4266], ["O", 0.3155, 0.044, 0.1107], ["Ga", 0.3409, 0.8903, 0.7559], ["O", 0.4821, 0.8086, 0.723], ["Al", 0.4384, 0.6316, 0.3822], ["O", 0.9217, 0.1699, 0.9443], ["Al", 0.5924, 0.7006, 0.7923], ["Al", 0.3123, 0.1987, 0.7929], ["Al", 0.2317, 0.9906, 0.2316], ["Al", 0.1103, 0.204, 0.6652], ["Ga", 0.2262, 0.6916, 0.1883], ["Ga", 0.972, 0.0112, 0.9473], ["Ga", 0.0444, 0.7405, 0.5148], ["Ga", 0.2196, 0.9678, 0.4977], ["O", 0.1009, 0.7006, 0.9213], ["Al", 0.4126, 0.3362, 0.1249], ["Ga", 0.2463, 0.9998, 0.9667], ["O", 0.0294, 0.2602, 0.1404], ["Al", 0.5084, 0.3532, 0.407], ["O", 0.9045, 0.5121, 0.2825], ["O", 0.7324, 0.1487, 0.554], ["Ga", 0.0701, 0.2358, 0.9726], ["O", 0.5358, 0.99, 0.9541], ["O", 0.9, 0.9933, 0.2099], ["Ga", 0.1217, 0.4019, 0.1569], ["O", 0.8384, 0.9837, 0.6938], ["Ga", 0.9802, 0.5696, 0.8788], ["Al", 0.5139, 0.4871, 0.6799], ["O", 0.4946, 0.8912, 0.1451], ["O", 0.4082, 0.7009, 0.516], ["O", 0.5336, 0.707, 0.2888], ["O", 0.8735, 0.3948, 0.5007], ["Ga", 0.8017, 0.7656, 0.9136], ["Ga", 0.8049, 0.1568, 0.7143], ["O", 0.718, 0.8645, 0.2797], ["O", 0.6688, 0.8401, 0.5539], ["O", 0.299, 0.8559, 0.9187], ["O", 0.9554, 0.6013, 0.5507], ["O", 0.0807, 0.341, 0.5819], ["O", 0.6891, 0.8242, 0.8094], ["O", 0.8822, 0.4677, 0.7727], ["Al", 0.82, 0.8708, 0.1477], ["Ga", 0.0155, 0.3309, 0.4308], ["O", 0.1185, 0.0569, 0.5899], ["O", 0.3396, 0.3933, 0.4306], ["O", 0.9637, 0.1561, 0.6926], ["O", 0.6691, 0.3103, 0.3686], ["O", 0.7458, 0.2003, 0.1283], ["O", 0.9353, 0.7712, 0.1959], ["Ga", 0.4895, 0.84, 0.558], ["O", 0.0971, 0.0412, 0.2873], ["Ga", 0.3424, 0.3546, 0.5831], ["Ga", 0.8632, 0.5453, 0.4303], ["Ga", 0.7902, 0.2569, 0.4549], ["O", 0.5959, 0.0339, 0.6947], ["Ga", 0.9897, 0.4689, 0.6501], ["O", 0.5993, 0.6075, 0.6723], ["O", 0.1012, 0.5141, 0.7664], ["Al", 0.7289, 0.4317, 0.8025], ["O", 0.4905, 0.1918, 0.4786], ["O", 0.4802, 0.2225, 0.0311], ["O", 0.3164, 0.048, 0.8263], ["O", 0.5091, 0.915, 0.4088], ["O", 0.3243, 0.6766, 0.0654], ["O", 0.049, 0.9451, 0.8211], ["O", 0.1097, 0.0676, 0.0162], ["Ga", 0.4611, 0.0681, 0.3857], ["O", 0.9269, 0.2096, 0.3725], ["Al", 0.2525, 0.7082, 0.9173], ["Ga", 0.2111, 0.443, 0.8675], ["Ga", 0.9553, 0.6143, 0.1722], ["Ga", 0.2221, 0.5029, 0.396], ["O", 0.7115, 0.5972, 0.8859], ["O", 0.7507, 0.3752, 0.9523], ["O", 0.4713, 0.4439, 0.0271], ["Al", 0.748, 0.5197, 0.0182], ["Ga", 0.2902, 0.6466, 0.6228], ["O", 0.2686, 0.3523, 0.1437], ["Al", 0.9957, 0.9899, 0.6741], ["O", 0.3055, 0.028, 0.3648], ["O", 0.1128, 0.5746, 0.1668], ["Al", 0.0554, 0.7874, 0.7933], ["O", 0.3465, 0.9334, 0.5945], ["O", 0.3054, 0.6102, 0.3072], ["O", 0.1413, 0.8433, 0.4256], ["Al", 0.5745, 0.0848, 0.8387], ["Ga", 0.478, 0.059, 0.0958], ["O", 0.4913, 0.318, 0.2521], ["Al", 0.7024, 0.9176, 0.6835], ["O", 0.5456, 0.0913, 0.2439], ["O", 0.872, 0.9002, 0.9944], ["Ga", 0.5874, 0.2089, 0.622], ["O", 0.7189, 0.3019, 0.707], ["O", 0.1781, 0.8453, 0.1985], ["Ga", 0.5615, 0.8336, 0.0104], ["O", 0.175, 0.6056, 0.516], ["Ga", 0.7649, 0.8052, 0.4262], ["O", 0.149, 0.2205, 0.8212], ["O", 0.0335, 0.8331, 0.6446], ["O", 0.5105, 0.7005, 0.9311], ["Ga", 0.6313, 0.2347, 0.2276], ["O", 0.917, 0.7123, 0.8143], ["O", 0.5175, 0.365, 0.5817], ["Ga", 0.9749, 0.1353, 0.2303], ["Al", 0.5646, 0.857, 0.2759], ["O", 0.2762, 0.2266, 0.6432], ["O", 0.5334, 0.5093, 0.3865], ["O", 0.2365, 0.7486, 0.7388], ["Ga", 0.6446, 0.5815, 0.288], ["O", 0.3321, 0.336, 0.8644], ["O", 0.1147, 0.4033, 0.3326], ["O", 0.315, 0.5687, 0.8814], ["O", 0.4868, 0.2066, 0.7907], ["O", 0.3569, 0.5005, 0.6611], ["Ga", 0.021, 0.8853, 0.2959]]}, "structure_after_r2scan": {"lattice_angstrom": [[11.567, 0.262, 0.527], [0.262, 11.124, -0.02], [0.527, -0.02, 11.578]], "sites_fractional": [["O", 0.914, 0.5595, 0.0153], ["O", 0.5179, 0.4512, 0.8514], ["O", 0.1026, 0.394, 0.0155], ["O", 0.7115, 0.1552, 0.8492], ["Al", 0.4354, 0.5667, 0.9603], ["O", 0.6928, 0.5111, 0.1512], ["Al", 0.4551, 0.3259, 0.9228], ["O", 0.764, 0.6328, 0.3841], ["Al", 0.7729, 0.2366, 0.9626], ["O", 0.7027, 0.7923, 0.0474], ["O", 0.9286, 0.8253, 0.4017], ["O", 0.3022, 0.0278, 0.1176], ["Ga", 0.3429, 0.8944, 0.7546], ["O", 0.4812, 0.7946, 0.7059], ["Al", 0.4374, 0.6151, 0.3864], ["O", 0.9173, 0.1802, 0.9543], ["Al", 0.5909, 0.7088, 0.7736], ["Al", 0.2962, 0.2069, 0.8001], ["Al", 0.2263, 0.9705, 0.2463], ["Al", 0.1005, 0.2107, 0.6817], ["Ga", 0.2454, 0.6713, 0.2008], ["Ga", 0.9693, 0.0191, 0.9468], ["Ga", 0.0385, 0.7677, 0.5049], ["Ga", 0.2239, 0.9615, 0.5143], ["O", 0.1129, 0.7633, 0.9382], ["Al", 0.3973, 0.3324, 0.148], ["Ga", 0.2451, 0.9957, 0.9734], ["O", 0.0209, 0.2531, 0.1576], ["Al", 0.5091, 0.3375, 0.4204], ["O", 0.9373, 0.502, 0.2465], ["O", 0.7252, 0.1746, 0.5656], ["Ga", 0.0606, 0.2366, 0.9868], ["O", 0.538, 0.989, 0.9529], ["O", 0.8912, 0.9968, 0.1989], ["Ga", 0.0893, 0.4017, 0.1858], ["O", 0.8365, 0.9843, 0.6588], ["Ga", 0.9579, 0.5766, 0.8594], ["Al", 0.5541, 0.4468, 0.696], ["O", 0.4861, 0.879, 0.1474], ["O", 0.4041, 0.7008, 0.5121], ["O", 0.5384, 0.689, 0.2906], ["O", 0.8637, 0.3999, 0.4771], ["Ga", 0.7958, 0.7853, 0.8995], ["Ga", 0.7904, 0.208, 0.7055], ["O", 0.7139, 0.8589, 0.2677], ["O", 0.6693, 0.8409, 0.537], ["O", 0.3276, 0.8563, 0.919], ["O", 0.9942, 0.6061, 0.5093], ["O", 0.0708, 0.3381, 0.5909], ["O", 0.6913, 0.8248, 0.7863], ["O", 0.9027, 0.5029, 0.7302], ["Al", 0.809, 0.8786, 0.1315], ["Ga", 0.0071, 0.3084, 0.4566], ["O", 0.1169, 0.0677, 0.5961], ["O", 0.3513, 0.3741, 0.4498], ["O", 0.9462, 0.1713, 0.6988], ["O", 0.665, 0.2892, 0.3547], ["O", 0.7106, 0.2017, 0.0957], ["O", 0.9275, 0.7737, 0.1672], ["Ga", 0.488, 0.8371, 0.5455], ["O", 0.084, 0.0217, 0.2873], ["Ga", 0.3146, 0.3988, 0.6054], ["Ga", 0.9015, 0.5416, 0.4007], ["Ga", 0.7805, 0.2658, 0.4447], ["O", 0.5876, 0.032, 0.6922], ["Ga", 0.0475, 0.5024, 0.636], ["O", 0.6423, 0.5769, 0.701], ["O", 0.1019, 0.5184, 0.7955], ["Al", 0.7541, 0.4863, 0.7824], ["O", 0.4923, 0.1688, 0.4667], ["O", 0.4492, 0.2159, 0.046], ["O", 0.3051, 0.0509, 0.8277], ["O", 0.504, 0.9036, 0.3973], ["O", 0.3434, 0.6778, 0.0703], ["O", 0.0404, 0.9659, 0.8095], ["O", 0.1007, 0.0609, 0.0188], ["Ga", 0.4464, 0.057, 0.3737], ["O", 0.9246, 0.1903, 0.391], ["Al", 0.2547, 0.7239, 0.9543], ["Ga", 0.2002, 0.4584, 0.9001], ["Ga", 0.9785, 0.6205, 0.1394], ["Ga", 0.252, 0.4298, 0.3499], ["O", 0.7481, 0.6107, 0.8915], ["O", 0.77, 0.3906, 0.9269], ["O", 0.4365, 0.4401, 0.0484], ["Al", 0.7653, 0.5192, 0.0178], ["Ga", 0.3071, 0.6464, 0.6408], ["O", 0.255, 0.3557, 0.2051], ["Al", 0.9831, 0.0013, 0.6718], ["O", 0.2935, 0.0253, 0.3672], ["O", 0.1306, 0.5758, 0.1588], ["Al", 0.0748, 0.8062, 0.7939], ["O", 0.3574, 0.9473, 0.5961], ["O", 0.3088, 0.5846, 0.3198], ["O", 0.1749, 0.8277, 0.4462], ["Al", 0.5753, 0.0892, 0.8383], ["Ga", 0.4635, 0.0516, 0.096], ["O", 0.4814, 0.3173, 0.2632], ["Al", 0.7076, 0.9209, 0.6613], ["O", 0.5331, 0.0827, 0.2328], ["O", 0.8522, 0.9219, 0.9832], ["Ga", 0.5629, 0.1746, 0.6032], ["O", 0.7077, 0.359, 0.7113], ["O", 0.174, 0.8246, 0.2121], ["Ga", 0.5513, 0.8244, 0.0066], ["O", 0.2058, 0.535, 0.5852], ["Ga", 0.7693, 0.8004, 0.4049], ["O", 0.1325, 0.2226, 0.8304], ["O", 0.0303, 0.8402, 0.644], ["O", 0.5223, 0.6936, 0.9171], ["Ga", 0.6169, 0.2261, 0.2194], ["O", 0.9368, 0.7351, 0.824], ["O", 0.5277, 0.339, 0.5851], ["Ga", 0.9702, 0.1275, 0.2415], ["Al", 0.5637, 0.84, 0.265], ["O", 0.271, 0.2524, 0.6586], ["O", 0.5428, 0.4962, 0.3986], ["O", 0.233, 0.772, 0.7275], ["Ga", 0.6556, 0.5633, 0.2939], ["O", 0.3081, 0.3331, 0.8897], ["O", 0.0973, 0.4004, 0.3597], ["O", 0.3015, 0.5828, 0.8896], ["O", 0.476, 0.2081, 0.8082], ["O", 0.4046, 0.5124, 0.6692], ["Ga", 0.0067, 0.8787, 0.2589]]}, "run_times": ["r²SCAN and HSE06 on the channel in our DFT code, 2 runs (3 to 12 atoms): 17 to 235 s each on 16 vCPUs (AMD EPYC, Intel Xeon).", "melt, quench and vibrations of the glass with PET-MAD, 6 runs (125 atoms): 1,431 to 3,516 s each on 4 vCPUs (AMD EPYC, Intel Xeon).", "r²SCAN relaxation of the glass in our DFT code, 6 runs (125 atoms): 185 to 654 s each on 16 vCPUs (AMD EPYC, Intel Xeon).", "levels of the glass in our DFT code, once with HSE06 and twice with dielectric-dependent PBE0, 6 runs (125 atoms): 289 to 630 s each on 16 vCPUs (AMD EPYC, Intel Xeon).", "melt and quench of the film with PET-MAD, 16 runs (182 atoms): 1,512 to 4,133 s each on 4 vCPUs (AMD EPYC, Intel Xeon).", "relaxation of the sheet on the film with PET-MAD and D3, 16 runs (218 atoms): 268 to 1,009 s each on 4 vCPUs (AMD EPYC, Intel Xeon).", "r²SCAN+rVV10 relaxation of the stack in our DFT code, 16 runs (218 atoms): 98 to 189 s each on 16 vCPUs (AMD EPYC, Intel Xeon)."]}